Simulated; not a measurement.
{"formula": "CuInSiTe4", "space_group": "I-4", "property": "surface energy and band edges", "of": {"face": "(1 0 1)", "terminations": ["Te, with Cu at 0.52 Å, Te at 1.03 Å and Si at 1.87 Å beneath it as cut", "Te, with In at 0.70 Å, Te at 1.40 Å and Si at 2.06 Å beneath it as cut"]}, "method": {"name": "r²SCAN+rVV10 on a slab", "program": "dft"}, "notes": ["The cut breaks 2.5 Cu–Te (2.57 Å) and 2.5 In–Te (2.81 Å) bonds per nm², for the two new faces together.", "The slab's two sides differ, so its energy and stress are their means, and any pair of numbers is in the order of the terminations.", "The slab is bare and stoichiometric. A learned potential (PET-OMat) chose its cut.", "The values leave out spin–orbit coupling.", "The remaining notes are on the crystal's structure and ground state.", "r²SCAN+rVV10 puts Cu's and Ag's filled d levels too high, so such a compound's gap is typically 0.6 to 1.1 eV too narrow, and can close.", "With spin–orbit coupling a gap in r²SCAN+rVV10 is usually too narrow, so it needn't be nearer the real one than the gap without."], "caution": "Some of these results are doubtful; see the notes after them.", "structure": {"cell": {"a": 6.192, "c": 11.266}, "sites": [["Cu", "2a", 0, 0, 0], ["In", "2b", 0, 0, 0.5], ["Si", "2c", 0, 0.5, 0.25], ["Te", "8g", 0.2335, 0.2324, 0.1383]], "relaxed_in": "r²SCAN+rVV10", "starting_structure": "a calculated one, made by putting other elements into a structure from the Materials Project or the Crystallography Open Database and relaxing it with the learned potential PET-OMat", "slab": {"atoms": 28, "thickness_A": 21.7, "surface_cell": {"a": 6.19, "b": 7.13, "gamma": 115.7}}}, "values": {"mean_surface_energy_J_per_m2": null, "ionisation_energy_eV": null, "electron_affinity_eV": null}, "ground_state": {"method": "r²SCAN+rVV10", "program": "dft", "energy_above_hull_meV_per_atom": 18, "magnetic_order": "none"}, "notes_on_the_results": {"notes": ["As cut, the slab has an electric field inside, from a polar cut or from charge that passes between its sides, and it wasn't relaxed. Another termination of this face needn't have one. Such a field tilts a slab's levels, and makes its energy depend on its thickness. So its figures are unreliable, and none is given as a value."], "on_the_method": {"known_error": "None applies, since it gives no value."}}, "run_times": {"this_property": ["The learned potential PET-OMat, first guess at the structure, which DFT may not use (7 atoms): 9 s on 4 vCPUs (Intel Xeon).", "The learned potential PET-OMat, screening and relaxations of candidate slabs, 4 runs (at most 128 atoms): from 42 s (1 face) to 3.5 min (13 faces) on 16 vCPUs (AMD EPYC), summing to 6.3 min.", "r²SCAN+rVV10 single point, 26 runs: from 8 s (14 atoms, 40 k-points) to 3.5 min (56 atoms, 45 k-points, cell with vacuum) on 16 vCPUs, summing to 30 min.", "r²SCAN+rVV10 single point, 10 runs: from 5 s (7 atoms, 64 k-points) to 1.9 min (7 atoms, 864 k-points) on 4 vCPUs, summing to 6.6 min.", "r²SCAN+rVV10 relaxation in a fixed cell, 10 runs (cell with vacuum): from 26 s (21 atoms, 9 k-points, 5 steps) to 3.3 min (56 atoms, 8 k-points, 7 steps) on 16 vCPUs, summing to 15 min.", "r²SCAN+rVV10 single point with band energies, 5 runs (cell with vacuum): from 47 s (28 atoms, 16 k-points, bands at 20 k-points) to 2.9 min (56 atoms, 8 k-points, bands at 17 k-points) on 16 vCPUs (Intel Xeon), summing to 11 min.", "r²SCAN+rVV10 single point with band energies, 2 runs (7 atoms, bands at 1 k-point): 6 s (32 k-points) and 7 s (75 k-points) on 4 vCPUs (Intel Xeon).", "HSE06 single point with band energies (7 atoms, 75 k-points, bands at 6 k-points): 20 s on 16 vCPUs (Intel Xeon).", "HSE06 single point, 5 runs (cell with vacuum): from 27 s (21 atoms, 4 k-points) to 6.1 min (42 atoms, 6 k-points) on 16 vCPUs (Intel Xeon), summing to 13 min.", "Together these used 21 vCPU-hours.", "These runs were for 6 cuts of its faces together."]}}